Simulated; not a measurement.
{"formula": "La3Rh2Si4", "space_group": "C2/m", "property": "optical response and colour of a metal", "method": {"name": "r²SCAN", "program": "dft", "known_error": "In our tests on 21 metals, its reflectance near 633 nm missed the measured one by 4 percentage points in the median, but by 19 to 28 in copper, TiN and AuAl₂, and in an earlier test by 38 in VN."}, "notes": ["The spectrum is that of independent particles, without local fields or spin–orbit coupling. The free electrons' damping isn't calculated, but taken as 0.1 eV. The transitions between bands are smeared by 0.1 eV, and their lifetimes, which would smooth peaks and dips, are left out.", "A reflectance is a flat surface's at normal incidence, and the colour is that of its mirror reflection in daylight. They and ε are means over polarisations. The film is free-standing and has that mean ε, and the sunlight is AM1.5G. The sphere is far smaller than the wavelength, and a value for a range is a mean over photon energy. The dip is the lowest clear local minimum from 390 to 750 nm, and its place is only rough.", "r²SCAN misplaces the f levels of La, so the transitions from or to them are unreliable.", "The lowest plasmon is taken as the first energy at which ε₁ rises through zero with an ε₂ under 2, or under 5 if that zero is sharp. The strongest peak of energy loss can lie far higher. Over 8 eV ε₁ often grazes zero, so the plasmon can be many eV wide, and another zero could have counted. Its energy hasn't been tested against measurement."], "structure": {"cell": {"a": 11.628, "b": 4.049, "c": 8.479, "beta": 99.09}, "sites": [["La", "2a", 0, 0, 0], ["La", "4i", 0.3322, 0, 0.3379], ["Rh", "4i", 0.3944, 0, 0.7258], ["Si", "4i", 0.0495, 0, 0.3843], ["Si", "4i", 0.2747, 0, 0.9326]], "relaxed_in": "r²SCAN", "starting_structure": "a calculated one from the Alexandria database"}, "values": {"unscreened_plasma_energy_of_free_electrons_eV": 3.07, "least_unscreened_plasma_energy_over_polarisations_eV": 2.14, "polarisation_of_plasmon_and_onset": "in the direction in which the crystal conducts best", "lowest_plasmon_eV": 14.2, "interband_onset_eV": null, "reflectance_percent": {"450 nm": 47, "550 nm": 43, "633 nm": 46, "650 nm": 47}, "permittivity_at_633_nm": {"ε1": 1.9, "ε2": 13}, "dip_in_reflectance": {"wavelength_nm": 580, "reflectance_percent": 42}, "interband_ε2": {"0.5 eV": 63, "0.75 eV": 34, "1 eV": 30, "1.25 eV": 24, "1.5 eV": 17, "2 eV": 13, "3 eV": 12, "5 eV": 9.1}, "colour_CIELAB": {"L*": 72, "a*": 2, "b*": -3, "C*": 4}, "sunlight_absorbed_by_an_opaque_piece_percent": 47, "daylight_through_a_10_nm_film_percent": 33, "width_of_hyperbolic_range_eV": 0.0, "absorption_of_a_small_sphere_in_water_um2_per_um3": {"400 to 700 nm": 17, "700 to 1350 nm": 6.1}, "mean_interband_ε2_from_800_to_2500_nm": 31}, "ground_state": {"method": "r²SCAN", "program": "dft", "energy_above_hull_meV_per_atom": 53, "magnetic_order": "none"}, "notes_on_the_results": {"notes": ["The free electrons' plasma energy is 3.07 eV (4.2 along b, 2.6 at 32° from c and 2.1 at 42° from a). The plasmon is given for light polarised in the direction in which the crystal conducts best. That polarisation's ε₁ first rises through zero at 2.07 eV, but with an ε₂ of 9.7 that is too damped to count as a plasmon. The lowest zero that is sharp, or has little loss, is the plasmon at 14.20 eV.", "For light polarised in the direction in which the crystal conducts best, the ε₂ of the transitions between bands is already over 1 at 0.3 eV, the lowest energy that is looked at, so no onset is given. A clear window, in which it stays under 1 just above the plasmon, is looked for only where the plasmon lies under 5 eV.", "At 633 nm, by axis, ε is −2.7 + 9.9i along b, 1.1 + 13i at 13° from c and 7.4 + 16i at 22° from a. Depending on the polarisation, the reflectance runs from 43 to 49%, a contrast of 6 points.", "The absorption of a small sphere of it in water has no strong, clear peak between 0.5 and 5 eV, but rises to 50 μm² per μm³ by 5 eV. The sphere's plasmon needs ε₁ near −3.5 and a small ε₂.", "From 4.34 eV to 6.32 eV, ε₁ is negative for one polarisation and positive for another, and that is the widest of several such stretches. But to count as hyperbolic it has to be larger in size than ε₂ in both, and no such range is 0.05 eV wide. Within that stretch it comes nearest at 5.10 eV, where ε is −1.3 + 8.7i along b and 1.2 + 8.7i nearly perpendicular to the bc plane."]}, "run_times": {"this_property": ["r²SCAN single point with independent-particle optics (9 atoms, 375 k-points, 145 bands, k·p interpolation between the k-points): 37 s on 16 vCPUs (AMD EPYC)."]}}